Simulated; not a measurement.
{"formula": "MgAl2O4", "space_group": "Cmcm", "property": "point defect", "of": {"defect": "Tm on Mg's site"}, "method": {"name": "r²SCAN supercell at one k-point, searched from several starting structures in PBEsol, corrected for its size, and set against HSE06's band edges, with the 4f electrons of Tm held in the core, as many as Tm³⁺ has", "program": "VASP 6.6.1, with our DFT code for the band edges and the permittivity, and pydefect 0.10.1 for the correction", "known_error": "This sort of defect wasn't checked systematically, but donors' levels deeper than 0.1 eV were 0.4 eV from measured ones on average, and anion vacancies' 0.6 eV; any level at which the 4f shell of Tm gains or loses an electron is missing, and so is any charge that needs one; formation energies were 0.5 eV off for Schottky and Frenkel pairs, nearly all in halides, and a like calculation of neutral oxygen vacancies was 0.8 eV off."}, "notes": ["Charges from +1 to −1 were calculated, in a supercell of 112 atoms whose images lie 10.7 Å apart. There, at one mean-value k-point, away from Γ, VASP relaxed nine defect structures with PBEsol, and then, with r²SCAN, the best at each charge that the defect held. A relaxation stops, often at its first step in the second functional, once it is predicted to gain under 4 meV more in the first or 8 meV in the second, and that gain is counted. One that runs out of steps may have up to 50 meV left. The size correction (after Kumagai and Oba) uses a static permittivity of 11.5 to 18.4 by axis.", "The remaining notes are on the crystal's structure and ground state.", "The gap in r²SCAN is typically 20 to 30% too narrow, by our tests."], "caution": "Some of these results are doubtful; see the notes after them.", "values": {"host_band_gap_eV": 7.12, "stable_charges": [1, 0], "further_charges_may_be_stable": true, "transition_levels": [{"charges": "+1/0", "above_valence_band_eV": 6.76, "below_conduction_band_eV": 0.36, "kind": "electron localised at the defect"}], "formation_energy_with_fermi_level_at_valence_band_top_eV": {"+1": -3.55, "0": 3.21}, "formation_energy_with_fermi_level_in_mid_gap_eV": 0.01, "growth_for_these_energies": {"favours_the_defect": "most", "chemical_potentials_from_elements_at_0_K_eV": {"Tm": -2.11, "Mg": -0.43}, "in_equilibrium_with": ["the phases into which the crystal would decompose, in its place", "elemental Al", "solid Tm₃Al₅O₁₂ from the Materials Project"]}, "unpaired_electrons_outside_4f_shells": {"+1": 0, "0": 1}, "capture_of_a_carrier": {"charge_before": 0, "captures": "hole", "zero_phonon_line_eV": 6.76, "relaxation_energy_eV": 1.24, "mean_phonon_energy_meV": 84, "huang_rhys_factor": 14.7, "classical_barrier_to_nonradiative_capture_eV": 6.13, "emission_peak_if_radiative_eV": 5.52, "emission_width_at_300_K_eV": 0.79}}, "structure": {"cell": {"a": 2.775, "b": 9.17, "c": 9.372}, "sites": [["Mg", "4c", 0, 0.1113, 0.25], ["Al", "8f", 0, 0.3656, 0.0731], ["O", "4a", 0, 0, 0], ["O", "4c", 0, 0.4518, 0.25], ["O", "8f", 0, 0.2699, 0.6101]], "relaxed_in": "r²SCAN", "starting_structure": "a calculated one from the Open Quantum Materials Database"}, "ground_state": {"method": "r²SCAN", "program": "our DFT code", "energy_above_hull_meV_per_atom": 97, "magnetic_order": "none"}, "notes_on_the_results": {"notes": ["Aligned by the mean electrostatic potential, HSE06's valence-band top lies 0.93 eV below r²SCAN's, and its conduction-band bottom 0.04 eV above r²SCAN's, whose gap is 6.15 eV with the supercell's settings. Unless it is said below, a deep level stays put while those edges move, so its depth changes by that edge's shift.", "At the level (+1/0) the electron is localised on a single Tm (one with 9 O neighbours). Its energy is taken from the orbital that it fills, in the distorted cell with that orbital empty, since r²SCAN would spread it out, and moves with the conduction-band bottom from r²SCAN to HSE06. It isn't known whether the defect can turn negative, since no starting structure put a second electron into the first one's distortion.", "At a charge of +1, it has 8 O at 2.13 to 2.48 Å, where Mg had 8 O at 2.02 to 2.56 Å. At a charge of 0 the defect has the localised electron. 79% of its orbital is on one Tm. The Tm's 9 bonds to O, of 2.13 to 3.06 Å, change by between −0.01 and +0.15 Å.", "These energies put the crystal 55 meV per atom above its competing phases of other formulas, so it is taken as level with them, which narrows the chemical potentials' range or fixes them.", "At a charge of 0 the defect can capture a hole from the valence-band top, which frees 6.76 eV. The atoms then move, by 1.3 amu^½ Å in mass-weighted distance, and give 1.24 eV to phonons, so the emission peaks at 5.52 eV. Of that relaxation, 0.49 eV is the correction for the cell's size, mostly for the ions' polarisation beyond it. The motion and its forces are only those within the cell. By the forces that set off that motion, the phonons' mean energy is 84 meV, and so the Huang–Rhys factor is 15. That makes the band 0.76 eV wide at half its height in the cold, and 0.79 eV at 300 K. The two states' parabolas cross 6.1 eV up, which is the classical barrier to capture without light. Any error in HSE06's gap passes into these energies. Stiff modes rule the phonons' mean energy, so the Huang–Rhys factor is a lower bound. This isn't the light of a transition within Tm's own d or f shells, which wasn't calculated. The hole is taken from its band's edge, though by this method it first traps itself in this crystal, by 0.88 eV, which would lower the zero-phonon line by as much. In our tests in GaN, this method's emission peaks were 0.15 to 0.9 eV too low.", "The 4f electrons of Tm are held in the core, so any band edge, level or trapping that they would bring is left out. At a charge of −1 the extra electrons spread widely from each of the search's usual starting structures that settled in PBEsol, whose conduction band lies too low. So four distorted starting structures were relaxed again at a k-point where that band lies 0.90 eV higher. The lowest structure that kept those electrons localised was relaxed in r²SCAN at the usual k-point, and kept them there too.", "With the Fermi level at the valence-band top, the formation energy is 11.40 eV at a charge of −1. By these runs that charge is never stable, and in a larger cell the defect may not keep it.", "O₂ is taken as no richer than at 1000 K and 1 bar, and all else is at 0 K. With the Fermi level less than 3.55 eV above the valence-band top its energy is below zero, so it would form until it had pushed the Fermi level back. No growth is in equilibrium with so unstable a crystal. Its own atoms' chemical potentials are on average 0.06 eV higher than those that are used, and one element's may be several times that, which would shift the formation energies, but not the levels.", "Only the nearest neighbours are listed, so longer bonds may be left out. HSE06 often makes so wide a gap too narrow, by a few tenths of an eV or, in the widest, by over 2 eV, so levels may lie further from one edge or both than is given, and one just inside the true gap may be missed. The edges' error also passes into the formation energies of charged states, and of those with a shallow or localised carrier.", "The remaining notes are on the crystal's structure and ground state.", "The crystal lies 97 meV per atom above another structure of this formula, a measured one (COD 9005807) in space group Fd-3m."]}, "run_times": {"this_property": ["Our DFT code, r²SCAN single point (14 atoms, 80 k-points): 6 s on 4 vCPUs (AMD EPYC).", "Our DFT code, HSE06 single point with band energies (14 atoms, 40 k-points, bands at 3 k-points): 22 s on 16 vCPUs (AMD EPYC).", "Our DFT code, r²SCAN single point with band energies (14 atoms, 225 k-points, bands at 4 k-points): 14 s on 4 vCPUs (Intel Xeon).", "Our DFT code, r²SCAN DFPT Γ-point phonons, permittivity and Born charges with their ground state (14 atoms, 80 k-points, further k-points of its own for the field's response): 14 s on 16 vCPUs (AMD EPYC).", "pydefect, finite-size charge corrections, 17 runs: 2 to 3 s each on 4 vCPUs (Intel Xeon), summing to 35 s.", "Its runs, timed or not, include those on the perfect crystal, and any on an element, but not those behind its hull of competing phases."]}}